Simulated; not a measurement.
{"formula": "CsNaNpTe3", "space_group": "P2_1/m", "property": "relaxed structure and formation energy", "method": {"name": "r²SCAN+rVV10", "program": "dft", "known_error": "On compounds of Pa to Cm in our tests, with or without rVV10, it missed over 50 measured formation enthalpies by 0.07 to 0.08 eV per atom and 147 volumes by 2.2% on average."}, "notes": ["A learned potential took the relaxation's first steps, and DFT finished it. No distortion of lower symmetry was looked for, except any that an order of spins or orbitals brings, so the crystal may be unstable against one.", "The values with spin–orbit coupling rest on a further run, with no atom moved and the spins started along c. All the others leave it out. With Pa to Cm we haven't tested the coupling's effect on the formation energy against measurement, and it can differ much between functionals and between programs.", "The hull is built from a list of measured and predicted phases of these elements, in the same method. Most of those were relaxed by a learned potential and then loosely by DFT, which in a few left the potential's cell as it was.", "In our tests the cohesive energies of Th to Cm missed by up to 1 eV per atom.", "A label such as Te1 counts that element's sites, in the structure's order.", "The formation energy is relative to bcc Cs, bcc Na, α-Np and trigonal Te.", "Our list of phases has no other structure of this formula, so none was compared.", "A partly filled 5f shell has several states in r²SCAN, and a calculation can end in one that is up to 0.1 eV per atom above the lowest, with another gap and another ranking of the magnetic orders.", "The moments on neptunium are the spins alone, without the orbital moment, which opposes the spin and is usually as large or larger. The real moments on neptunium, and their order, may be quite different, or they may vanish.", "Neptunium has no stable isotope, so this crystal is radioactive.", "Its gap is called direct or indirect in the zone of the magnetic cell, which is twice as large as the crystal's primitive cell and folds its bands.", "With moments on an open 5f shell, the gap in r²SCAN+rVV10 was typically one to two thirds of HSE06's in our tests, both without spin–orbit coupling, which may narrow them.", "r²SCAN+rVV10 can choose the wrong magnetic order, or give one to a crystal that really has none."], "caution": "Some of these results are doubtful; see the notes after them.", "values": {"formation_energy_eV_per_atom": -1.161, "energy_above_hull_meV_per_atom": 98, "cohesive_energy_eV_per_atom": 3.55, "band_gap_eV": 0.78, "gap_is_direct": true, "least_direct_gap_eV": 0.78, "density_g_per_cm3": 5.46, "volume_Å3_per_atom": 39.31, "magnetic_order": "antiferromagnetic", "kind_of_order_is_decided_in_this_method": false, "net_moment_μB_per_formula_unit": 0.0, "formation_energy_with_spin_orbit_eV_per_atom": -1.153, "band_gap_with_spin_orbit_eV": 0.69, "dimensions_of_bonding": 3, "is_polar": false, "nearest_neighbours_Å": {"Na–Te": 2.99, "Np–Te": 3.01, "Cs–Te": 3.81}, "neighbours": {"Cs": "7 Te at 3.81 to 4.06 Å [1 more Te at 4.73 Å]", "Na": "4 Te (1 at 2.99, 2 at 3.00 and 1 at 3.10 Å) [NaTe₄ tetrahedron, angles 102 to 116°]", "Np": "6 Te at 3.01 to 3.11 Å [NpTe₆ octahedron, angles 82 to 100°]", "Te1": "1 Na at 2.99 Å, 2 Np at 3.10 Å and 3 Cs (2 at 4.05 and 1 at 4.06 Å)", "Te2": "3 Np (1 at 3.07 and 2 at 3.11 Å) and 2 Cs at 3.81 Å", "Te3": "3 Na (2 at 3.00 and 1 at 3.10 Å), 1 Np at 3.01 Å and 2 Cs at 3.98 Å"}, "shortest_distances_of_other_pairs_Å": {"Na–Na": 3.24, "Na–Np": 3.84}, "lowest_mixture_of_other_formulas": [{"formula": "NaNpTe2", "space_group": "R-3m", "share_of_atoms": 0.667, "formation_energy_eV_per_atom": -1.338, "structure_is_from": "Alexandria"}, {"formula": "Cs2Te2", "space_group": "Pbam", "share_of_atoms": 0.333, "formation_energy_eV_per_atom": -1.103, "structure_is_from": "the Materials Project"}], "energy_above_that_mixture_meV_per_atom": 98}, "structure": {"cell": {"a": 9.654, "b": 4.668, "c": 11.012, "beta": 108.1}, "sites": [["Cs", "2e", 0.2337, 0.25, 0.2717], ["Na", "2e", 0.0712, 0.25, 0.6025], ["Np", "2e", 0.6818, 0.25, 0.1453], ["Te", "2e", 0.1199, 0.25, 0.8842], ["Te", "2e", 0.532, 0.25, 0.8554], ["Te", "2e", 0.749, 0.25, 0.431]], "relaxed_in": "r²SCAN+rVV10", "before_relaxation": {"source": "a calculated one from the Alexandria database", "space_group": "P2_1/m", "cell": {"a": 9.985, "b": 4.678, "c": 11.174, "beta": 109.47}, "sites": [["Cs", "2e", 0.2303, 0.25, 0.2642], ["Na", "2e", 0.0722, 0.25, 0.604], ["Np", "2e", 0.6773, 0.25, 0.1451], ["Te", "2e", 0.1324, 0.25, 0.8856], ["Te", "2e", 0.5272, 0.25, 0.8557], ["Te", "2e", 0.7511, 0.25, 0.4299]]}}, "notes_on_the_results": {"notes": ["Through its 4 Te, Na shares edges with 2 Na and 2 Np, and corners with 2 Na (Na–Te–Na 102°) and 1 Np. Through its 6 Te, Np shares edges with 2 Na and 4 Np, and a corner with 1 Na. That count leaves out Cs.", "The magnetic order is undecided, since the states that were compared may fill their orbitals differently.", "An earlier run with moments ended about 22 meV per atom below the ground state that is given, in a state of the electrons that the final runs didn't find again. So the crystal's energy is probably too high by about that, and the differences between its magnetic orders are in doubt.", "Spin–orbit coupling changes the gap by at most a third, and on average narrows the direct gaps by under a third of the least one, so the bands are taken not to be inverted by it. Its band edges weren't searched for again with spin–orbit coupling, so its gap with that may be too wide."]}, "run_times": {"relaxation_and_ground_state": ["The learned potential PET-OMat, first guess at the structure, which DFT may not use (12 atoms): 6 s on 4 vCPUs (AMD EPYC).", "r²SCAN+rVV10 single point (12 atoms, 24 k-points, spin-polarised): 3.0 min on 4 vCPUs (Intel Xeon).", "r²SCAN+rVV10 single point, 13 runs (spin-polarised): from 30 s (12 atoms, 80 k-points, light settings) to 10 min (24 atoms, 40 k-points) on 16 vCPUs, summing to 34 min.", "r²SCAN+rVV10 single point (24 atoms, 108 k-points, spin-polarised): 10 min on 32 vCPUs (Intel Xeon).", "r²SCAN+rVV10 relaxation, 5 runs (spin-polarised): from 2.9 min (12 atoms, 180 k-points, 4 steps) to 16 min (24 atoms, 24 k-points, 9 steps) on 16 vCPUs, summing to 44 min.", "r²SCAN+rVV10 relaxation, 5 runs (24 atoms, spin-polarised): from 13 min (48 k-points, 4 steps) to 32 min (96 k-points, 2 steps) on 32 vCPUs (Intel Xeon), summing to 2.1 h.", "r²SCAN+rVV10 relaxation, with its SCF unconverged (24 atoms, 96 k-points, spin-polarised): 35 min on 16 vCPUs (Intel Xeon).", "r²SCAN+rVV10 single point with band energies, with its SCF unconverged, 2 runs (24 atoms, 96 k-points, spin-polarised): 28 min (bands at 29 k-points) and 32 min (bands at 106 k-points) on 16 vCPUs (Intel Xeon).", "r²SCAN+rVV10 single point with band energies, 2 runs (24 atoms, 96 k-points, spin-polarised): 36 min (bands at 106 k-points) and 40 min (bands at 29 k-points) on 32 vCPUs (Intel Xeon).", "r²SCAN+rVV10 single point with band energies (24 atoms, 18 k-points, bands at 10 k-points, spin-polarised): 11 min on 16 vCPUs (Intel Xeon).", "r²SCAN+rVV10+SOC single point with band energies (24 atoms, 18 k-points, bands at 10 k-points): 19 min on 16 vCPUs (AMD EPYC).", "Together these used 166 vCPU-hours."]}}